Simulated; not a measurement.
{"formula": "ScSI", "space_group": "Pmmn", "property": "the gap in a hybrid that is tuned to an exact condition in this crystal", "method": {"name": "an optimally tuned hybrid, starting from the crystal as relaxed in r²SCAN+rVV10", "program": "Our DFT code; Quantum ESPRESSO 7.5 and the patched development version 8.0dev_s227 for the tuning; Wannier90 4.0.3", "run_in": "an optimally tuned hybrid with spin–orbit coupling", "in_general": "It is a PBE-based variant of Wing et al.'s hybrid (arXiv:2012.03278). Exact exchange has a share 1/ε∞ at long range. At short range it is tuned until removing an electron from a valence Wannier function costs its level's depth. Elements beyond Ni bring spin–orbit coupling. On 16 simple solids' measured cells, ours missed measured gaps by 0.13 eV on average, 0.4 at worst, allowing for omitted zero-point motion. Quantum ESPRESSO gives the energies, Wannier90 the function, pydefect the images' term and our DFT code the bands. Our own scripts find the share and the function's level and spread, and take spin–orbit coupling and off-mesh edges from a simpler hybrid.", "caveats": ["With r²SCAN's permittivity in place of a hybrid's, this version's gaps lay 0.1 eV under the published method's on average in 16 solids, and 0.3 eV under at most."]}, "notes": ["The crystal as relaxed in r²SCAN+rVV10 was calculated, with no atom moved, in a hybrid based on PBE whose share of exact exchange changes smoothly with the distance between electrons, from one value to another, and is half-way at 1.3 Å. That distance, set by a range parameter of 0.2 per bohr, is held fixed. Quantum ESPRESSO and Wannier90 tuned the share, and our DFT code gave the bands."], "structure": {"origin_choice": 2, "cell": {"a": 3.901, "b": 5.07, "c": 8.939}, "sites": [["Sc", "2a", 0.25, 0.25, 0.1122], ["S", "2b", 0.25, 0.75, 0.0767], ["I", "2b", 0.25, 0.75, 0.6512]], "relaxed_in": "r²SCAN+rVV10", "starting_structure": "a calculated one, made by putting other elements into a structure from the Materials Project or the Crystallography Open Database and relaxing it with the learned potential PET-OMat"}, "values": {"band_gap_by_the_optimally_tuned_hybrid_in_eV": 3.48, "excess_of_the_least_direct_gap_over_the_band_gap_by_the_optimally_tuned_hybrid_in_eV": 0.1, "tuned_share_of_exact_exchange_at_short_range_in_%": 46.7, "spread_of_the_Wannier_function_that_it's_tuned_on_in_Å²": 2.4}, "notes_on_the_results": {"notes": ["At long range the share is 17.7%, the inverse of the electronic permittivity, which by perturbation theory in r²SCAN is 5.66, the mean of the principal values 4.79, 5.75 and 6.45.", "The share at short range was tuned on a Wannier function of the topmost isolated valence bands (6 per formula unit). Of the functions nearest to I, which make up 74% of the levels near the valence top, it had the highest mean level in a first trial. Its centre is at I, and its spread is 2.40 Å².", "In exact theory, taking an electron out of the highest filled level costs just that level's depth. A solid's bands are too spread out to show whether a hybrid obeys this, so it is asked of the function. In a cell of 36 atoms, with 0.36 eV added for the hole's periodic images, taking the electron out cost 0.33 eV more than the depth at a share of 27%, and 0.06 eV more than the depth at a share of 43%. A straight line through those gives the tuned share, 46.7%. An error of a tenth in the images' term would move that by 2.2 points.", "Band gap in the tuned hybrid, with spin–orbit coupling: 3.48 eV, indirect, from Γ to a point near k = (0.25, 0, 0.5). The least direct gap is 3.57 eV, at Γ. Without the coupling the band gap is 3.66 eV. Here k is in the reciprocal axes of the conventional cell."]}, "run_times": {"this_calculation": ["Our DFT code, r²SCAN DFPT permittivity and Born charges with their ground state (6 atoms, 80 k-points, further k-points of its own for the field's response): 65 s on 4 vCPUs (Intel Xeon).", "pydefect, image-charge correction: 1 s on 4 vCPUs (AMD EPYC).", "Our DFT code, PBE-based global hybrid single point with band energies (6 atoms, 64 k-points, bands at 5 k-points): 49 s on 16 vCPUs (Intel Xeon).", "Our DFT code, range-separated hybrid single point (6 atoms, 64 k-points): 30 s on 16 vCPUs (Intel Xeon).", "Our DFT code, r²SCAN+SOC single point with band energies (6 atoms, 36 k-points, with a search for the band edges over many further k-points): 10 s on 16 vCPUs (AMD EPYC).", "Our DFT code, PBE-based global hybrid+SOC single point with band energies (6 atoms, 64 k-points, bands at 1 k-point): 3.6 min on 16 vCPUs (Intel Xeon)."]}}